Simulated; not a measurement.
{"formula": "Pd9Al2Sn", "space_group": "P4/mmm", "property": "Bader charges", "method": {"name": "r²SCAN, with Bader's analysis of the density", "program": "our DFT code", "known_error": "In our tests on over 100 crystals, our DFT code's and VASP's mean charges of an element differed by 0.01 e in the median, and by about 0.3 e at most, in perchlorates, where our DFT code's match a calculation with all the electrons."}, "notes": ["Sites are numbered by element in the order of the structure's list, and are given only where an element's atoms differ by 0.05 e or more.", "A Bader charge is not an oxidation state: in a salt it's usually smaller, and in an alloy it also counts how the atoms share the space.", "Our own script averages the atoms' charges, and gives any maximum of the density on a bond between two like atoms of a non-metal or metalloid to those atoms.", "Electrons between the atoms, as in an electride, count as an atom's unless the density has a maximum there.", "The values leave out spin–orbit coupling."], "values": {"mean_charges_e": {"Pd": -0.48, "Al": 1.74, "Sn": 0.87}, "charges_of_unlike_sites_e": {"Pd1": -0.33, "Pd2": -0.62, "Pd3": -0.5, "Pd4": -0.45}, "mean_basin_volumes_Å3": {"Pd": 16.7, "Al": 7.3, "Sn": 15.3}}, "structure": {"cell": {"a": 3.927, "c": 11.688}, "sites": [["Pd", "1a", 0, 0, 0], ["Pd", "2e", 0, 0.5, 0.5], ["Pd", "2g", 0, 0, 0.3377], ["Pd", "4i", 0, 0.5, 0.1759], ["Al", "2h", 0.5, 0.5, 0.3382], ["Sn", "1c", 0.5, 0.5, 0]], "relaxed_in": "r²SCAN", "starting_structure": "a calculated one from the Alexandria database"}, "ground_state": {"method": "r²SCAN", "program": "our DFT code", "energy_above_hull_meV_per_atom": 40, "magnetic_order": "none"}, "run_times": {"this_property": ["Our DFT code, r²SCAN single point with Bader charges (12 atoms, 486 k-points): 33 s on 4 vCPUs (AMD EPYC)."]}}